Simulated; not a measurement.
{"material": "amorphous SiO₂/largely crystalline HfO₂ with an oxide layer of 50% Be and 50% P, at 3.6×10¹⁴ cations/cm²", "family": "thinner and thicker dipole layers between amorphous silica and largely crystalline hafnia", "design": {"dopant": "P", "codopant": "Be", "share": 50, "cations": 4}, "added_cations_1e14_per_cm2": {"Be": 1.81, "P": 1.81}, "method": "Learned potentials made this structure. NEP89 quenched the two films, and PET-MAD relaxed them, and then, with every mass set to 25 u, melted the middle of the stack at 5000 K, held it at 3200 K for 4.5 ps, cooled it to 1400 K in 9 ps and then to 100 K, and relaxed it. r²SCAN at 500 eV (PAW, Γ point, dipole correction) then relaxed it for up to 12 steps, towards 0.12 eV/Å. Atoms tagged 0 stayed where the potentials put them, and those tagged 2 moved as one body. The undoped stacks' and crystalline oxides' values were calculated beforehand in the DFT code, with the same PAW files. A threshold shift is the vacuum step of a blank, which is the same stack with a layer of HfO₂, less this stack's. In trials with P alone, at eight cations a cell, no chain of bonds joined the silica to the hafnia in 3 of 16 cells. The shift of such a cell is that of two separate faces with the oxide between them, and not of a bonded gate stack. The blank's layer has as many cations as this one. What HSE06 adds to the blank is taken from a blank with eight. No cell was tested for whether bonds still join the silica to the hafnia.", "check_against_measurements": "At this dose the method failed its check. With La, Al and Y, mean shifts from the blank were 0.165 V off, where predicting no shift gives 0.166, though the three came out in the measured order. From the stack with no layer, which wasn't the check's zero, they were 0.05 V off. The measured values were interpolated or scaled from other doses, and the other elements and quantities are unchecked at this one. No measured shift was compared for Be. No measured shift was compared for P.", "limits": "There is no silicon channel, gate metal or fixed charge, and the layer was put at the interface by hand. The potentials have no explicit long-range electrostatics. PET-MAD's energies favour large dipoles more than r²SCAN's do, so it probably exaggerates differences between layers. The slab's free faces can set its gap. The melt's height is fixed by an assumed volume for each oxide, which the added thickness mostly repeats.", "note": "This is one small glass. Its step scatters from glass to glass by 0.6 to 1.2 V, depending on the layer, so only the mean of many is a prediction. A state's shares are as the DFT code divides it among the atoms, and another division would give other shares.", "zero_of_the_shifts": "The blank only adds HfO₂ to HfO₂, which should shift nothing, yet its vacuum step lies 0.21 ± 0.05 V from that of the stack with no layer, for an unknown cause. So the zero of these shifts is unsure by about that much, and those from the blank were mostly more negative than the measured ones. This layer's mean shift is negative from the blank and positive from the stack with no layer, so the calculation doesn't show which way it moves a threshold.", "threshold_shift_of_all_cells_V": {"mean": -0.17, "standard_error": 0.089, "cells": 127, "mean_from_the_stack_with_no_layer": 0.041}, "r2SCAN": {"vacuum_step_hafnia_less_silica_eV": -1.859, "slab_gap_eV": 4.235, "highest_filled_state_shares": {"O": 0.95, "Si": 0.0, "Hf": 0.05, "Be": 0.0, "P": 0.0}, "lowest_empty_state_shares": {"O": 0.38, "Si": 0.0, "Hf": 0.62, "Be": 0.0, "P": 0.0}, "threshold_shift_V": 1.195, "largest_force_left_eV_per_angstrom": 1.234, "dopants": {"Be": {"effective_coordination_number": 2.91, "oxygen_bond_angstrom": 1.536, "share_of_its_oxygens_on_Si": 0.33, "share_of_its_oxygens_on_Hf": 0.5}, "P": {"effective_coordination_number": 3.98, "oxygen_bond_angstrom": 1.535, "share_of_its_oxygens_on_Si": 0.12, "share_of_its_oxygens_on_Hf": 0.62}}, "Si_O_Si_bridges": 46, "oxygens_on_one_Si": 4, "O_O_bonds": 0}, "structure_from_the_learned_potentials": {"cell_angstrom": [10.5, 10.5, 28.0], "elements": "O Si Si O Si Si O O O O O O O O Si Si O Si O O Si O Si O O O O O O O O O Si Si Si Si O Si O O O O O O O O O Si Si Si O O Si O Si Si Si O O Si O Si O O O O O O O O Si O O O O Hf O Hf Hf O O Hf O O Hf O O O O O O O O O Hf O O O O Hf Hf O Hf Hf Hf O O Hf O Hf O O Hf Hf Hf O Hf O Hf Hf O Hf O O O O O O O O O O O O Hf O O Hf O O Hf Hf O O O O Be O Be P O O O O P", "tags": "00111101010010011110101010000111100000111001111110000100010111100000100121211221211121122222111212121221122221222221121211111112212111122221121211111111111", "positions_angstrom": [[3.792, 8.636, 7.801], [7.759, 6.128, 6.068], [9.932, 1.196, 9.608], [5.834, 9.617, 12.306], [0.123, 8.692, 9.103], [2.186, 9.515, 11.133], [2.529, 9.743, 5.872], [3.824, 5.219, 9.954], [0.84, 8.974, 7.675], [9.694, 7.366, 9.138], [9.82, 1.981, 8.203], [0.315, 0.647, 6.183], [1.327, 8.547, 10.171], [5.934, 2.507, 5.777], [5.158, 8.145, 8.542], [6.126, 0.673, 12.093], [7.742, 3.583, 11.99], [3.166, 1.266, 9.18], [4.885, 1.43, 12.818], [5.305, 6.587, 8.16], [0.999, 2.587, 11.821], [7.894, 6.068, 7.679], [3.083, 4.032, 10.741], [7.062, 10.428, 5.732], [6.442, 3.324, 9.722], [6.581, 5.103, 5.62], [7.075, 1.338, 7.929], [5.059, 8.904, 5.494], [7.426, 7.683, 5.659], [5.251, 8.26, 10.151], [3.341, 8.64, 11.812], [6.156, 0.922, 10.511], [7.278, 4.412, 10.655], [0.003, 4.905, 6.206], [1.467, 10.311, 6.956], [2.9, 5.617, 6.001], [6.392, 8.9, 7.799], [5.436, 4.038, 6.085], [4.036, 3.8, 12.041], [5.161, 7.273, 12.91], [8.704, 1.654, 10.537], [0.161, 3.307, 6.053], [8.515, 2.015, 5.88], [6.465, 5.654, 11.229], [0.742, 1.664, 10.486], [10.071, 2.572, 12.594], [3.044, 2.763, 9.758], [8.574, 2.22, 12.046], [6.09, 1.812, 9.149], [7.073, 1.446, 6.311], [10.377, 5.223, 7.805], [4.625, 1.343, 8.509], [3.629, 8.592, 6.165], [8.629, 4.925, 9.858], [6.535, 8.962, 6.16], [9.963, 1.967, 6.583], [4.356, 5.309, 8.424], [2.232, 2.112, 12.834], [9.2, 5.596, 5.485], [3.789, 2.574, 13.053], [3.026, 0.179, 10.366], [4.913, 8.415, 11.735], [9.834, 10.086, 9.442], [1.372, 5.433, 5.533], [4.016, 4.548, 5.414], [2.956, 5.472, 7.626], [5.168, 4.098, 7.7], [2.117, 0.875, 8.03], [8.377, 7.216, 15.753], [3.246, 7.139, 5.593], [9.157, 5.873, 8.658], [7.587, 1.1, 12.807], [4.26, 7.341, 22.586], [7.597, 9.083, 14.339], [0.763, 10.155, 22.542], [6.082, 8.753, 17.823], [4.255, 8.958, 18.716], [0.762, 3.535, 21.052], [4.263, 8.787, 21.064], [9.839, 8.12, 13.935], [6.014, 4.95, 20.57], [0.46, 1.265, 16.358], [10.485, 3.151, 16.348], [2.742, 8.289, 16.638], [4.262, 3.534, 21.054], [7.38, 1.961, 15.58], [7.166, 10.436, 17.147], [6.014, 10.2, 20.58], [0.761, 4.901, 22.526], [7.76, 10.154, 22.541], [7.764, 4.902, 22.527], [2.512, 4.949, 20.571], [7.31, 3.294, 18.607], [7.896, 8.799, 18.911], [6.468, 1.898, 17.274], [7.76, 2.097, 22.582], [8.694, 5.247, 17.528], [7.76, 7.342, 22.585], [5.472, 3.946, 16.565], [6.011, 6.197, 22.156], [3.982, 7.583, 14.932], [4.26, 2.095, 22.585], [0.762, 8.789, 21.067], [0.873, 9.469, 14.123], [8.256, 0.198, 15.284], [2.513, 2.42, 20.769], [9.512, 7.674, 20.775], [7.762, 8.788, 21.065], [9.511, 10.201, 20.585], [5.751, 5.037, 18.483], [6.011, 7.674, 20.774], [2.511, 10.201, 20.582], [9.511, 6.196, 22.157], [9.51, 0.953, 22.166], [2.512, 6.196, 22.156], [0.729, 8.778, 18.909], [9.504, 3.572, 17.996], [0.762, 2.097, 22.581], [9.529, 9.873, 18.464], [6.011, 0.95, 22.163], [9.463, 1.374, 17.954], [3.22, 10.339, 16.97], [0.785, 3.561, 18.958], [4.341, 3.637, 18.964], [1.417, 6.051, 17.988], [4.161, 3.115, 14.561], [10.042, 0.672, 14.513], [9.511, 2.422, 20.771], [4.266, 10.153, 22.538], [7.769, 6.764, 13.355], [4.263, 4.9, 22.527], [4.175, 5.575, 15.183], [2.34, 8.116, 14.14], [5.149, 8.798, 16.007], [2.422, 7.608, 18.441], [9.513, 4.949, 20.569], [6.01, 2.421, 20.77], [7.76, 3.536, 21.052], [2.512, 7.675, 20.774], [4.689, 1.127, 17.095], [2.493, 4.482, 18.445], [2.512, 0.952, 22.164], [4.001, 6.107, 18.439], [0.762, 7.341, 22.586], [9.836, 9.816, 16.476], [2.065, 0.209, 15.324], [7.979, 6.4, 16.964], [2.934, 3.853, 16.536], [6.5, 6.427, 12.527], [8.396, 7.743, 14.331], [1.539, 4.067, 11.311], [1.757, 0.772, 17.802], [6.541, 6.765, 17.625], [1.205, 10.036, 12.302], [4.174, 4.135, 15.719]]}, "structure_after_r2SCAN": {"cell_angstrom": [10.5, 10.5, 28.0], "elements": "O Si Si O Si Si O O O O O O O O Si Si O Si O O Si O Si O O O O O O O O O Si Si Si Si O Si O O O O O O O O O Si Si Si O O Si O Si Si Si O O Si O Si O O O O O O O O Si O O O O Hf O Hf Hf O O Hf O O Hf O O O O O O O O O Hf O O O O Hf Hf O Hf Hf Hf O O Hf O Hf O O Hf Hf Hf O Hf O Hf Hf O Hf O O O O O O O O O O O O Hf O O Hf O O Hf Hf O O O O Be O Be P O O O O P", "tags": "00111101010010011110101010000111100000111001111110000100010111100000100121211221211121122222111212121221122221222221121211111112212111122221121211111111111", "positions_angstrom": [[3.792, 8.636, 7.801], [7.759, 6.128, 6.068], [9.94, 1.182, 9.6], [6.088, 9.386, 12.265], [0.185, 8.681, 9.134], [2.158, 9.586, 11.236], [2.529, 9.743, 5.872], [3.805, 5.229, 9.954], [0.84, 8.974, 7.675], [9.748, 7.348, 9.159], [9.82, 1.981, 8.203], [0.315, 0.647, 6.183], [1.42, 8.581, 10.188], [5.934, 2.507, 5.777], [5.158, 8.145, 8.542], [6.24, 0.462, 11.982], [7.797, 3.564, 11.991], [3.147, 1.294, 9.163], [4.854, 1.08, 12.541], [5.305, 6.587, 8.16], [1.006, 2.527, 11.826], [7.894, 6.068, 7.679], [3.062, 3.981, 10.646], [7.062, 10.428, 5.732], [6.449, 3.227, 9.756], [6.581, 5.103, 5.62], [7.075, 1.338, 7.929], [5.059, 8.904, 5.494], [7.426, 7.683, 5.659], [5.137, 8.252, 10.14], [3.427, 8.901, 11.962], [6.262, 0.707, 10.398], [7.294, 4.346, 10.639], [0.003, 4.905, 6.206], [1.467, 10.311, 6.956], [2.9, 5.617, 6.001], [6.392, 8.9, 7.799], [5.436, 4.038, 6.085], [4.096, 3.527, 11.805], [5.004, 7.121, 12.778], [8.718, 1.653, 10.524], [0.161, 3.307, 6.053], [8.515, 2.015, 5.88], [6.436, 5.572, 11.164], [0.735, 1.664, 10.471], [10.091, 2.483, 12.627], [2.926, 2.842, 9.536], [8.59, 2.174, 12.046], [6.103, 1.739, 9.153], [7.073, 1.446, 6.311], [10.377, 5.223, 7.805], [4.625, 1.343, 8.509], [3.629, 8.592, 6.165], [8.63, 4.891, 9.834], [6.535, 8.962, 6.16], [9.963, 1.967, 6.583], [4.356, 5.309, 8.424], [2.252, 1.957, 12.761], [9.2, 5.596, 5.485], [3.849, 2.284, 12.793], [2.936, 0.292, 10.422], [4.915, 8.396, 11.732], [9.877, 10.069, 9.463], [1.372, 5.433, 5.533], [4.016, 4.548, 5.414], [2.956, 5.472, 7.626], [5.168, 4.098, 7.7], [2.117, 0.875, 8.03], [8.525, 6.578, 15.746], [3.246, 7.139, 5.593], [9.157, 5.873, 8.658], [7.594, 1.044, 12.742], [4.268, 6.263, 22.138], [7.592, 8.704, 14.818], [0.77, 9.077, 22.093], [5.907, 8.393, 17.59], [4.096, 7.929, 18.49], [0.77, 2.457, 20.603], [4.27, 7.709, 20.616], [9.658, 7.719, 13.79], [6.022, 3.872, 20.121], [0.535, 1.059, 16.114], [10.322, 2.954, 16.106], [2.51, 7.513, 16.37], [4.269, 2.456, 20.605], [6.777, 1.399, 15.626], [7.141, 10.044, 17.346], [6.022, 9.122, 20.131], [0.769, 3.823, 22.078], [7.768, 9.076, 22.092], [7.772, 3.824, 22.078], [2.52, 3.871, 20.122], [7.497, 2.403, 18.427], [8.002, 7.897, 18.397], [6.012, 1.322, 17.416], [7.767, 1.019, 22.134], [7.969, 4.724, 17.636], [7.767, 6.264, 22.136], [5.438, 3.602, 16.286], [6.019, 5.119, 21.708], [3.805, 7.187, 14.673], [4.268, 1.017, 22.136], [0.77, 7.71, 20.618], [0.7, 9.03, 14.156], [8.188, -0.015, 15.533], [2.52, 1.342, 20.32], [9.52, 6.596, 20.326], [7.77, 7.71, 20.617], [9.518, 9.123, 20.136], [5.885, 4.508, 18.109], [6.019, 6.596, 20.325], [2.519, 9.123, 20.133], [9.519, 5.117, 21.708], [9.518, -0.125, 21.717], [2.519, 5.118, 21.708], [0.719, 7.817, 18.5], [9.374, 3.1, 17.777], [0.77, 1.019, 22.132], [9.619, 9.073, 17.999], [6.019, -0.129, 21.715], [9.322, 0.811, 17.153], [2.862, 9.495, 17.059], [0.775, 2.555, 18.523], [4.538, 2.644, 18.45], [1.305, 5.008, 17.738], [4.418, 2.787, 14.238], [9.902, 0.459, 14.575], [9.519, 1.344, 20.322], [4.274, 9.075, 22.09], [7.458, 6.525, 13.509], [4.271, 3.822, 22.078], [3.967, 5.167, 14.962], [2.153, 7.727, 13.885], [4.842, 8.419, 15.837], [2.37, 6.575, 18.073], [9.52, 3.871, 20.12], [6.018, 1.343, 20.322], [7.768, 2.458, 20.603], [2.52, 6.597, 20.326], [4.522, -0.054, 17.589], [2.536, 3.503, 18.068], [2.519, -0.126, 21.716], [3.91, 5.168, 18.139], [0.77, 6.263, 22.137], [10.036, 9.037, 16.114], [2.038, -0.289, 15.291], [7.759, 6.053, 16.951], [2.933, 3.128, 16.102], [6.355, 6.272, 12.48], [8.321, 7.355, 14.449], [1.576, 4.009, 11.356], [1.371, 0.011, 17.758], [6.227, 6.37, 17.237], [1.076, 9.904, 12.399], [4.174, 3.721, 15.411]]}, "run_times": ["melt and quench of 2 cells with the learned potential PET-MAD, 64 runs (155 atoms): 3,953 to 5,178 s each on 4 vCPUs (AMD EPYC).", "r²SCAN relaxation, 128 runs (155 atoms): 99 to 904 s each on 16 vCPUs (AMD EPYC, Intel Xeon).", "HSE06 single point, 3 runs (155 atoms): 358 to 512 s each on 16 vCPUs (AMD EPYC)."]}